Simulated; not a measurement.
{"formula": "SrCN2", "space_group": "R-3m", "property": "point defect", "of": {"defect": "interstitial H"}, "method": {"name": "HSE06 supercell at one k-point, with the atoms held where r²SCAN left them after a search in PBEsol, and corrected for its size", "program": "VASP 6.6.1, with our DFT code for the band gap and the permittivities, and pydefect 0.10.1 for the correction", "known_error": "Hydrogen's levels were 0.09 eV from measured ones on average in eight semiconductors, though in wide gaps it came out deep where a shallow state is also seen."}, "notes": ["Charges from +1 to −1 were calculated, in a supercell of 48 atoms whose images lie 9.7 Å apart. There, at one mean-value k-point, away from Γ, VASP relaxed nine defect structures with PBEsol, and then, with r²SCAN, the best at each charge that the defect held. A relaxation stops, often at its first step in the second functional, once it is predicted to gain under 4 meV more in the first or 8 meV in the second, and that gain is counted. One that runs out of steps may have up to 50 meV left. The size correction (after Kumagai and Oba) uses a static permittivity of 6.2 to 9.5 by axis.", "Only its likeliest places were calculated, so a lower one may have been missed. Only the nearest neighbours are listed, so longer bonds may be left out.", "The remaining notes are on the crystal's structure and ground state.", "The gap in r²SCAN is typically 20 to 30% too narrow, by our tests."], "caution": "Some of these results are doubtful; see the notes after them.", "structure": {"cell": {"a": 3.973, "c": 15.095}, "sites": [["Sr", "3a", 0, 0, 0], ["C", "3b", 0, 0, 0.5], ["N", "6c", 0, 0, 0.4185]], "relaxed_in": "r²SCAN", "starting_structure": "a measured one from the Crystallography Open Database"}, "values": {"host_band_gap_eV": 4.38, "stable_charges": [1, -1], "transition_levels": [{"charges": "+1/-1", "above_valence_band_eV": 2.7, "below_conduction_band_eV": 1.68}]}, "ground_state": {"method": "r²SCAN", "program": "our DFT code", "energy_above_hull_meV_per_atom": 0, "magnetic_order": "none"}, "notes_on_the_results": {"notes": ["VASP then ran HSE06 on three of the defect's structures and on the perfect cell, with the atoms held. Those are the states that were stable in r²SCAN or might become so, and the hybrid hasn't tested any other charge. The valence-band top is the perfect cell's highest level, moved by r²SCAN's step from its k-point to the true top, and the gap of 4.4 eV is HSE06's by our DFT code.", "As the Fermi level rises through the gap, the defect's charge goes from +1 to −1. (+1/−1) lies 2.70 eV above the valence-band top and 1.68 eV below the conduction-band bottom. It takes more than one electron at once (negative U), and there the charge 0 lies 0.67 eV higher.", "Counting from the valence-band top, the study from r²SCAN's energies, in the same gap, has (+1/−1) at 2.54 eV.", "At a charge of +1, it has 1 N at 1.04 Å. At a charge of −1, it has 3 Sr at 2.50 to 2.55 Å, 4 N at 2.69 to 2.83 Å and 3 C at 2.73 Å.", "HSE06 often makes so wide a gap too narrow, by a few tenths of an eV or, in the widest, by over 2 eV, so levels may lie further from one edge or both than is given, and one just inside the true gap may be missed.", "Another form of this crystal is 1 meV per atom lower, so this one may be unstable to a distortion that this supercell can't hold."]}, "run_times": {"this_property": ["Our DFT code, r²SCAN single point (4 atoms, 196 k-points): 4 s on 4 vCPUs (AMD EPYC).", "Our DFT code, HSE06 single point with band energies (4 atoms, 108 k-points, bands at 2 k-points): 7 s on 16 vCPUs (AMD EPYC).", "Our DFT code, r²SCAN single point with band energies (4 atoms, 320 k-points, bands at 4 k-points): 6 s on 4 vCPUs (AMD EPYC).", "Our DFT code, r²SCAN DFPT Γ-point phonons, permittivity and Born charges with their ground state (4 atoms, 196 k-points, further k-points of its own for the field's response): 16 s on 4 vCPUs (AMD EPYC).", "pydefect, finite-size charge corrections, 11 runs: 2 to 4 s each on 4 vCPUs (AMD EPYC), summing to 34 s.", "Its runs, timed or not, include those on the perfect crystal, and the semilocal search for the defect's structures."]}}